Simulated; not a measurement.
{"formula": "Ba8Ag2In3", "space_group": "Cmmm", "property": "orbital make-up of the electronic states", "method": {"name": "r²SCAN, with Löwdin's projections of the states", "program": "our DFT code", "known_error": "In our tests on 61 crystals, our DFT code and VASP agreed within 0.05 eV on a centre and 1 point on a share nine times in ten, but another choice of orbitals often changes a share by 10 to 60% of itself, and typically moves a centre by 0.1 eV, or by 0.3 for an early metal's d and 0.7 for a metal's p."}, "notes": ["Our DFT code projects the states on free atoms' orbitals, made orthogonal by Löwdin's method, and our own script averages over energy, so counts and shares are approximate.", "A shell's centre is the mean energy of the middle 80% of its filled states, over all its element's atoms, and its marks are the means around their 10% and 90% points. Its count includes its share of the bonds, so a formally empty shell has one too.", "Energies are from the Fermi level, and states are counted down to −12 eV, or −17 for Ba 5p, In 5s and In 5p. A shell may have gaps between its marks, so its centre is a mean and needn't be a level. Weight in a distant band can pull a mark far out, and the centre too.", "Densities of states are of both spins, and are converged to about 5%, except beside narrow peaks and in dips. Those at the Fermi level are averaged over about 0.1 eV, so beside a steep edge they take in its tail.", "The rest of the states lies in shells that aren't named, such as most elements' outer s, or in no orbital, as between the atoms. Most metals' empty p shells aren't projected on, so their neighbours' counts and shares take in part of that weight.", "The empty d shell of Ba is projected on for the shares, and not for the counts.", "The d shell of Ba is wide enough to take in part of the neighbours' states, so its weight at the Fermi level can be too high.", "These states are calculated without spin–orbit coupling, which would split Ba 5p and In 5p."], "caution": "The crystal's structure or ground state is in some doubt; see the notes after the results.", "values": {"filled_shells": {"Ba 5p": {"electrons_per_atom": 6.0, "centre_eV": -14.55, "lower_mark_eV": -14.9, "upper_mark_eV": -14.2}, "Ag 4d": {"electrons_per_atom": 9.9, "centre_eV": -4.94, "lower_mark_eV": -5.0, "upper_mark_eV": -4.9}, "In 5s": {"electrons_per_atom": 1.7, "centre_eV": -5.0, "lower_mark_eV": -5.7, "upper_mark_eV": -3.2}, "In 5p": {"electrons_per_atom": 3.1, "centre_eV": -0.93, "lower_mark_eV": -4.1, "upper_mark_eV": -0.3}}, "states_at_the_fermi_level_per_eV_per_atom": 0.9, "mean_states_per_eV_per_atom_in_ranges_from_the_fermi_level": {"−1.5 to 0 eV": 0.81, "−0.3 to 0 eV": 0.8, "0 to 0.3 eV": 0.96, "0 to 1.5 eV": 1.05}, "shares_at_the_fermi_level_percent": {"Ba 5d": 59, "In 5p": 19, "In 5s": 1, "the rest": 21}, "states_at_the_fermi_level_per_eV_per_atom_of_its_element": {"Ba 5d": 0.85, "Ag 4d": 0.017, "In 5s": 0.034, "In 5p": 0.75}}, "structure": {"cell": {"a": 11.704, "b": 17.11, "c": 5.819}, "sites": [["Ba", "4i", 0, 0.1227, 0], ["Ba", "4i", 0, 0.372, 0], ["Ba", "8q", 0.2464, 0.3744, 0.5], ["Ag", "4j", 0, 0.2473, 0.5], ["In", "2c", 0.5, 0, 0.5], ["In", "4g", 0.2541, 0, 0]], "relaxed_in": "r²SCAN", "starting_structure": "a calculated one from the Alexandria database"}, "ground_state": {"method": "r²SCAN", "program": "our DFT code", "energy_above_hull_meV_per_atom": 77, "magnetic_order": "ferromagnetic", "kind_of_order_is_decided_in_this_method": false}, "notes_on_the_results": {"notes": ["Within 1.5 eV of the Fermi level the density of states, per eV and atom and averaged over about 0.1 eV, is highest (1.46) at +0.70 eV. Within 1.5 eV of the Fermi level it is lowest (0.63) at −0.80 eV.", "The remaining notes are on the crystal's structure and ground state.", "DFT often gives a metal weak moments that the real one lacks, so this one's may not be real."]}, "run_times": {"this_property": ["Our DFT code, r²SCAN single point with density of states, 4 runs (13 atoms, 539-point k-mesh for the density of states, spin-polarised): from 83 s (96 k-points) to 11 min (324 k-points) on 16 vCPUs, summing to 23 min.", "Of these, the runs added for the analysis of the shells (methods run: r²SCAN) used 3.3 vCPU-hours.", "Of these, the runs added for the analysis of the Fermi level (methods run: r²SCAN) used 2.8 vCPU-hours.", "A calculation may also rest on runs that weren't added for it."]}}